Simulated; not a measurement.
{"formula": "Sc4Ni2Rh", "space_group": "R-3m", "property": "relaxed structure and formation energy", "method": {"name": "r²SCAN", "program": "dft", "known_error": "On alloys and other crystals with few anions or none in our tests, it missed measured formation enthalpies by 0.05 eV per atom and volumes by 1.5% on average. Its competing phases and elements may have used any of our builds. Put on one zero, their energies agreed within 0.13 meV per atom in nine of ten, but about one magnetic run in fifty ended in another state."}, "notes": ["A learned potential took the relaxation's first steps, and DFT finished it. No distortion of lower symmetry was looked for, except any that an order of spins or orbitals brings, so the crystal may be unstable against one.", "The hull is built from a list of measured and predicted phases of these elements, in the same method. Most of those were relaxed by a learned potential and then loosely by DFT, which in a few left the potential's cell as it was.", "In our tests the cohesive energies of 22 transition metals missed by 0.4 eV per atom on average, and a compound carries its elements' errors in proportion.", "The states at the Fermi level are averaged over about 0.1 eV.", "A label such as Sc1 counts that element's sites, in the structure's order.", "The formation energy is relative to hcp Sc (ferromagnetic in r²SCAN, unlike the real metal; the moments lower that metal by about 40 meV per Sc atom), ferromagnetic fcc Ni and fcc Rh.", "Our list of phases has no other structure of this formula, so none was compared."], "values": {"formation_energy_eV_per_atom": -0.548, "energy_above_hull_meV_per_atom": 36, "cohesive_energy_eV_per_atom": 4.96, "band_gap_eV": 0.0, "states_at_fermi_level_per_eV_per_atom": 0.49, "unenhanced_sommerfeld_coefficient_mJ_per_K2_per_mol_of_atoms": 1.15, "density_g_per_cm3": 5.33, "volume_Å3_per_atom": 17.8, "magnetic_order": "none", "dimensions_of_bonding": 3, "is_polar": false, "nearest_neighbours_Å": {"Sc–Ni": 2.68, "Sc–Rh": 2.75}, "neighbours": {"Sc1": "4 Ni at 2.76 Å, 1 Rh at 2.76 Å and 6 Sc (3 at 3.10 and 3 at 3.13 Å)", "Sc2": "4 Ni (3 at 2.68 and 1 at 2.72 Å), 3 Rh at 2.75 Å and 6 Sc (3 at 3.13 and 3 at 3.23 Å)", "Ni": "8 Sc (3 at 2.68, 1 at 2.72 and 4 at 2.76 Å) and 3 Rh at 3.10 Å", "Rh": "8 Sc (6 at 2.75 and 2 at 2.76 Å) and 6 Ni at 3.10 Å"}, "lowest_mixture_of_other_formulas": [{"formula": "Sc2Ni", "space_group": "Pnma", "share_of_atoms": 0.429, "formation_energy_eV_per_atom": -0.337, "structure_is_by_analogy": true}, {"formula": "ScNi", "space_group": "Pm-3m", "share_of_atoms": 0.286, "formation_energy_eV_per_atom": -0.466, "structure_is_from": "the Materials Project"}, {"formula": "ScRh", "space_group": "Pm-3m", "share_of_atoms": 0.286, "formation_energy_eV_per_atom": -1.075, "structure_is_from": "the Materials Project"}], "energy_above_that_mixture_meV_per_atom": 36}, "structure": {"cell": {"a": 4.45, "c": 21.792}, "sites": [["Sc", "6c", 0, 0, 0.1267], ["Sc", "6c", 0, 0, 0.3782], ["Ni", "6c", 0, 0, 0.2534], ["Rh", "3a", 0, 0, 0]], "relaxed_in": "r²SCAN", "before_relaxation": {"source": "a calculated one from the Alexandria database", "space_group": "R-3m", "cell": {"a": 4.493, "c": 21.827}, "sites": [["Sc", "6c", 0, 0, 0.1267], ["Sc", "6c", 0, 0, 0.3783], ["Ni", "6c", 0, 0, 0.2531], ["Rh", "3a", 0, 0, 0]]}}, "notes_on_the_results": {"notes": ["No lower state came from starting with parallel or opposed spins."]}, "run_times": {"relaxation_and_ground_state": ["The learned potential PET-OMat, first guess at the structure, which DFT may not use (7 atoms): 9 s on 4 vCPUs (AMD EPYC).", "r²SCAN single point, 9 runs: from 7 s (7 atoms, 256 k-points, light settings) to 29 s (14 atoms, 128 k-points, spin-polarised, light settings) on 4 vCPUs (AMD EPYC), summing to 2.5 min.", "r²SCAN single point, 2 runs (14 atoms, 128 k-points, spin-polarised, light settings): 18 to 22 s each on 16 vCPUs (AMD EPYC).", "r²SCAN relaxation (7 atoms, 338 k-points, 4 steps): 17 s on 4 vCPUs (AMD EPYC).", "r²SCAN single point with band energies (7 atoms, 392 k-points, bands at 180 k-points): 18 s on 4 vCPUs (AMD EPYC).", "Together these used 24 vCPU-minutes."]}}